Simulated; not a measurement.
{"formula": "Ba2ThUS6", "space_group": "P2_1/c", "property": "orbital make-up of the electronic states", "method": {"name": "r²SCAN+rVV10, with Löwdin's projections of the states", "program": "our DFT code", "known_error": "In our tests on 61 crystals, our DFT code and VASP agreed within 0.05 eV on a centre and 1 point on a share nine times in ten, but another choice of orbitals often changes a share by 10 to 60% of itself, and typically moves a centre by 0.1 eV, or by 0.3 for an early metal's d and 0.7 for a metal's p."}, "notes": ["Our DFT code projects the states on free atoms' orbitals, made orthogonal by Löwdin's method, and our own script averages over energy, so counts and shares are approximate.", "A shell's centre is the mean energy of the middle 80% of its filled states, over all its element's atoms, and its marks are the means around their 10% and 90% points. Its count includes its share of the bonds, so a formally empty shell has one too.", "Energies are from the valence-band top, and states are counted down to −12 eV, or −17 for Ba 5p, Th 6d, U 6d and S 3p. A shell may have gaps between its marks, so its centre is a mean and needn't be a level. Weight in a distant band can pull a mark far out, and the centre too.", "In reality the 5f states of U are much changed by spin–orbit coupling and by correlation, which are left out, so their figures are only a rough guide.", "The shares of the highest filled and the lowest empty state are means over any states that are degenerate with them. Those within 0.3 eV can differ, since a flatter band nearby can outweigh that state.", "In reality the 5f states of Th and U are much changed by spin–orbit coupling and by correlation, which are left out, so their figures are only a rough guide.", "The rest of the states lies in shells that aren't named, such as most elements' outer s, or in no orbital, as between the atoms. Most metals' empty p shells aren't projected on, so their neighbours' counts and shares take in part of that weight.", "The empty d shell of Ba is projected on for the shares, and not for the counts.", "The d shells of Ba, Th and U are wide enough to take in part of the neighbours' states, so their weight in the filled states can be too high.", "The f shell of Th is empty in the free atom, so its count is mixed in from other states, and its weight in the filled states depends much on the projection.", "r²SCAN puts the empty f levels of Th too low, so their share of the lowest empty states can be too high.", "These states are calculated without spin–orbit coupling, which would split Ba 5p, Th 5f and Th 6d.", "The remaining notes are on the crystal's structure and ground state.", "A partly filled 5f shell has several states in r²SCAN, and a calculation can end in one that is up to 0.1 eV per atom above the lowest, with another gap and another ranking of the magnetic orders.", "The ground state's moments on uranium are the spins alone, without the orbital moments that spin–orbit coupling brings. The real moments on uranium, and their order, may be quite different, or they may vanish.", "r²SCAN puts the filled 5f levels of uranium too high and the empty ones too low, so the real gap may be much wider than r²SCAN's.", "With spin–orbit coupling a gap in r²SCAN+rVV10 is usually too narrow, so it needn't be nearer the real one than the gap without.", "r²SCAN+rVV10 can choose the wrong magnetic order, or give one to a crystal that really has none."], "caution": "The crystal's structure or ground state is in some doubt; see the notes after the results.", "values": {"filled_shells": {"Ba 5p": {"electrons_per_atom": 6.0, "centre_eV": -13.11, "lower_mark_eV": -13.6, "upper_mark_eV": -11.9}, "Th 6d": {"electrons_per_atom": 2.3, "centre_eV": null, "lower_mark_eV": null, "upper_mark_eV": -2.4}, "Th 5f": {"electrons_per_atom": 0.7, "centre_eV": -2.29, "lower_mark_eV": -4.5, "upper_mark_eV": -1.7}, "U 6d": {"electrons_per_atom": 2.4, "centre_eV": null, "lower_mark_eV": null, "upper_mark_eV": -2.6}, "U 5f": {"electrons_per_atom": 2.9, "centre_eV": -0.88, "lower_mark_eV": -2.7, "upper_mark_eV": -0.1}, "S 3p": {"electrons_per_atom": 4.8, "centre_eV": -2.69, "lower_mark_eV": -3.9, "upper_mark_eV": -1.8}}, "shares_within_0.3_eV_of_the_valence_band_top_percent": {"U 5f": 88, "S 3p": 8, "Th 6d": 1, "Ba 5d": 1, "Th 5f": 1, "the rest": 1}, "shares_within_0.3_eV_of_the_conduction_band_bottom_percent": {"U 5f": 77, "S 3p": 9, "Th 6d": 4, "Ba 5d": 3, "Th 5f": 3, "the rest": 3}, "shares_of_the_highest_filled_state_percent": {"U 5f": 82, "S 3p": 15, "Ba 5d": 2, "Th 6d": 1, "the rest": 1}, "shares_of_the_lowest_empty_state_percent": {"U 5f": 79, "Th 6d": 10, "S 3p": 6, "Ba 5d": 3, "the rest": 2}, "other_spins_edge_below_the_valence_band_top_eV": 1.4, "other_spins_edge_above_the_conduction_band_bottom_eV": 0.75, "top_and_bottom_have_opposite_spins": false}, "structure": {"cell": {"a": 7.252, "b": 7.61, "c": 12.705, "beta": 124.62}, "sites": [["Ba", "4e", 0.2706, 0.067, 0.7505], ["Th", "2a", 0, 0, 0], ["U", "2d", 0.5, 0, 0.5], ["S", "4e", 0.155, 0.0289, 0.2534], ["S", "4e", 0.2526, 0.698, 0.0517], ["S", "4e", 0.3576, 0.2023, 0.0509]], "relaxed_in": "r²SCAN+rVV10", "starting_structure": "a calculated one from the Alexandria database"}, "ground_state": {"method": "r²SCAN+rVV10", "program": "our DFT code", "energy_above_hull_meV_per_atom": 37, "magnetic_order": "ferromagnetic", "kind_of_order_is_decided_in_this_method": false}, "notes_on_the_results": {"notes": ["Part of Th 6d lies far down, among the s bands, which pull its lower mark down to −12.5 eV, and can pull its centre too, which comes out at −4.68 eV, so neither is given as a value.", "Part of U 6d lies far down, among the s bands, which pull its lower mark down to −12.6 eV, and can pull its centre too, which comes out at −4.96 eV, so neither is given as a value.", "The highest energy at which Ba 5p holds most of the states is −13.02 eV, and the next band begins 0.05 eV above that.", "The remaining notes are on the crystal's structure and ground state.", "The magnetic order is undecided, since the lowest states are too close to rank with confidence. The spins lie 7.3 Å or more apart and hardly couple, so they would be paramagnetic at all but the lowest temperatures.", "The gap depends on the order: in r²SCAN+rVV10 and on the same k-points, another state, with opposed spins and no net moment, has a gap that is 0.09 eV wider."]}, "run_times": {"this_property": ["Our DFT code, r²SCAN+rVV10 single point with density of states, 2 runs (20 atoms, 48 k-points, 384-point k-mesh for the density of states, spin-polarised): 8.5 to 11 min each on 16 vCPUs (Intel Xeon).", "Of these, the runs added for the analysis of the shells (methods run: r²SCAN+rVV10) used 2.8 vCPU-hours.", "Of these, the runs added for the analysis of the band edges (methods run: r²SCAN+rVV10) used 2.3 vCPU-hours.", "A calculation may also rest on runs that weren't added for it."]}}